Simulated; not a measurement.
{"material": "amorphous Al₀.₇Ti₀.₃O₁.₆₅ on monolayer WSe₂", "family": "amorphous insulators on monolayer channels", "design": {"channel": "WSe2", "host": "Al", "guest": "Ti", "share": 0.3, "nitrogen": 0}, "what": "one periodic stack of amorphous Al₀.₇Ti₀.₃O₁.₆₅ and monolayer WSe₂, with two interfaces", "formula": "Al36Ti16W12H8O90Se24", "method": "A stack is periodic, with one perfect trigonal prismatic sheet of 12 formula units between the two faces of a film of the insulator. The film was melted and quenched alone by the learned potential PET-MAD, with every mass set to 25 u, and four hydrogens on each face, which extra anions balance (two H₂O in an oxide). Restraints kept it within 21 Å, the anions apart, and each hydrogen on an anion near its face. That potential, with D3's dispersion, laid the sheet on the film and set the stack's height. Then r²SCAN+rVV10 relaxed its atoms for up to about eight steps at Γ, and r²SCAN at one other k-point lined up the sheet and the film's middle by the potentials at their atoms. The insulator's edges are medians over 6 cells of the glass alone, which PET-MAD quenched and r²SCAN relaxed. They are from PBE0 with 1/ε∞ of exact exchange, in one snapshot of PET-MAD's zero-point and 300 K vibrations. The sheet is cut from the 2H crystal, as r²SCAN+rVV10 relaxes that. Its edges are the free sheet's in HSE06, each moved as spin–orbit coupling moves r²SCAN's. The code is our DFT code, but for the crystal, the spin–orbit shifts and the glass's ε∞, which are VASP's.", "check_against_measurements": {"summary": "This method failed its check, against 20 barriers for holes by photoemission on MoS₂ and WS₂ of one or more layers. A change of insulator was 1.31 eV off (root mean square), where 0.5 was allowed and predicting no change gives 1.28. The values were 1.0 eV off, and the worst, one each of TiO₂ and ZnO, 2.5 eV. Three changes of channel on silica were 0.95 eV off, against 0.57. Six conduction edges by internal photoemission were from 0.4 eV too low to 1.4 eV too high. These figures are from before hydrogen was tethered to the anions in the melt. The channel's gap, which the barrier for electrons subtracts, is unchecked, as are the density, the permittivity and the bonds.", "properties": {}}, "caveats": ["The barriers rest on the dipoles of the film's faces, which the potential and the assumed amount of hydrogen set, and the standard errors leave that out. The potential feels no long-range field, and nothing keeps a film unpolarised. So a stack's barriers are for the film's middle, between faces whose own can differ by 2 eV. An insulator that is grown on a sheet may meet it quite differently, and its screening of the sheet's gap isn't included.", "A stack has a gap if r²SCAN gives it over 0.3 eV at its one k-point. The others are averaged in, and the mean is unsound if they are the majority.", "By our own rule, a cell is partly crystallised if its cations' strongest Bragg peak is over half a perfect crystal's. Glassy ones have 0.15 to 0.4 of it, and some lie between.", "The hybrid's gaps of these glasses can miss those of real films by about 2 eV either way. Silica's is 9.9 eV against a measured 8.9 (Afanas'ev and Stesmans, 2000).", "The quick quench leaves defects in some films, such as molecules of water, or silicon with under four anions."], "this_stack": {"electron_barrier_ev": 0.025, "hole_barrier_ev": 4.272, "r2scan_gap_at_one_k_point_ev": 0.78}, "mean_of_all_stacks": {"electron_barrier_ev": 0.297, "hole_barrier_ev": 3.999, "percent_with_a_gap": 87.5}, "partly_crystallised": false, "strongest_bragg_peak_of_the_cations": 0.187, "closest_pair_across_without_hydrogen": {"atoms": "Se–O", "angstrom": 3.02}, "hydrogens_on_no_anion": 0, "oxygens_with_two_or_more_hydrogens": 1, "quench_ps": 13.8, "structure_from_learned_potential": {"lattice_angstrom": [[11.424, 0.0, 0.0], [-5.712, 9.894, 0.0], [0.0, 0.0, 23.861]], "sites_fractional": [["W", 0.1709, 0.6585, 0.0637], ["Se", 0.838, 0.3258, 0.9938], ["Se", 0.8371, 0.3245, 0.1331], ["W", 0.3376, 0.9918, 0.0635], ["Se", 0.0044, 0.6584, 0.9946], ["Se", 0.0042, 0.6583, 0.1337], ["W", 0.1713, 0.1582, 0.0642], ["Se", 0.8381, 0.824, 0.9934], ["Se", 0.8364, 0.8247, 0.1329], ["W", 0.3368, 0.4908, 0.0628], ["Se", 0.0061, 0.1584, 0.9944], ["Se", 0.0034, 0.1576, 0.1333], ["W", 0.5042, 0.8245, 0.0627], ["Se", 0.1699, 0.4916, 0.9934], ["Se", 0.171, 0.4915, 0.1332], ["W", 0.5031, 0.3248, 0.0636], ["Se", 0.1705, 0.9914, 0.9941], ["Se", 0.1713, 0.9916, 0.1337], ["W", 0.6705, 0.6577, 0.063], ["Se", 0.3367, 0.3238, 0.9934], ["Se", 0.3374, 0.3257, 0.1335], ["W", 0.8383, 0.9911, 0.0628], ["Se", 0.504, 0.6579, 0.993], ["Se", 0.5035, 0.6572, 0.1317], ["W", 0.6709, 0.1584, 0.063], ["Se", 0.3372, 0.8251, 0.9934], ["Se", 0.3383, 0.8249, 0.1328], ["W", 0.8374, 0.4919, 0.0639], ["Se", 0.5039, 0.1585, 0.9935], ["Se", 0.5047, 0.1587, 0.1328], ["W", 0.0041, 0.8248, 0.064], ["Se", 0.6703, 0.4903, 0.9942], ["Se", 0.6701, 0.4919, 0.1334], ["W", 0.0045, 0.3247, 0.0635], ["Se", 0.6716, 0.9922, 0.9931], ["Se", 0.6716, 0.9912, 0.1317], ["O", 0.5781, 0.8011, 0.3609], ["O", 0.2952, 0.4343, 0.8355], ["O", 0.5599, 0.3515, 0.6873], ["O", 0.0991, 0.9341, 0.4696], ["Al", 0.7767, 0.4173, 0.8359], ["O", 0.207, 0.797, 0.608], ["Al", 0.3269, 0.4566, 0.5916], ["O", 0.0536, 0.1556, 0.3894], ["Ti", 0.2684, 0.2525, 0.8028], ["O", 0.4575, 0.9896, 0.8554], ["O", 0.4618, 0.5439, 0.6463], ["O", 0.6393, 0.0633, 0.5389], ["O", 0.8994, 0.0858, 0.571], ["Al", 0.4684, 0.1282, 0.8238], ["Al", 0.5347, 0.1889, 0.6777], ["Al", 0.7628, 0.1049, 0.3552], ["Al", 0.5646, 0.2397, 0.3238], ["O", 0.1787, 0.071, 0.5775], ["Al", 0.8305, 0.592, 0.7213], ["O", 0.764, 0.9923, 0.7915], ["Al", 0.8462, 0.6629, 0.6096], ["O", 0.2284, 0.0423, 0.3851], ["O", 0.2148, 0.2184, 0.2993], ["O", 0.5345, 0.7723, 0.2489], ["O", 0.9287, 0.2626, 0.4905], ["O", 0.1098, 0.4027, 0.7268], ["Al", 0.9338, 0.1479, 0.4426], ["O", 0.1643, 0.344, 0.5576], ["O", 0.1961, 0.4515, 0.344], ["O", 0.3397, 0.2085, 0.4864], ["O", 0.6909, 0.5897, 0.3639], ["O", 0.888, 0.3652, 0.8135], ["Ti", 0.8731, 0.8288, 0.3256], ["Al", 0.5714, 0.3518, 0.7646], ["Al", 0.3217, 0.7352, 0.6028], ["Al", 0.3798, 0.94, 0.2831], ["O", 0.0526, 0.5557, 0.287], ["O", 0.3242, 0.3237, 0.4014], ["O", 0.4226, 0.5571, 0.5331], ["Al", 0.2965, 0.3766, 0.336], ["O", 0.6162, 0.767, 0.595], ["O", 0.1669, 0.7667, 0.39], ["O", 0.3603, 0.0196, 0.5434], ["O", 0.1852, 0.6847, 0.7157], ["Ti", 0.7623, 0.1343, 0.5936], ["Al", 0.9566, 0.8654, 0.6987], ["O", 0.8378, 0.0236, 0.3186], ["Ti", 0.2317, 0.1172, 0.6591], ["Al", 0.222, 0.0583, 0.3093], ["O", 0.2873, 0.6257, 0.436], ["O", 0.7394, 0.7233, 0.2713], ["O", 0.1078, 0.1903, 0.6439], ["O", 0.4158, 0.978, 0.4391], ["Ti", 0.1509, 0.8713, 0.5458], ["O", 0.3327, 0.7728, 0.3069], ["O", 0.7272, 0.0028, 0.6451], ["O", 0.6653, 0.567, 0.5678], ["O", 0.8565, 0.6426, 0.4574], ["O", 0.7224, 0.5865, 0.6664], ["Ti", 0.7927, 0.9021, 0.589], ["Al", 0.9154, 0.8147, 0.4719], ["O", 0.44, 0.5347, 0.3094], ["Al", 0.6866, 0.8498, 0.4164], ["O", 0.6006, 0.2939, 0.8371], ["Al", 0.1433, 0.7815, 0.6767], ["O", 0.3843, 0.3296, 0.5997], ["Al", 0.4455, 0.7088, 0.3172], ["Ti", 0.463, 0.9658, 0.5089], ["Al", 0.8312, 0.3845, 0.6374], ["O", 0.8446, 0.8467, 0.4066], ["O", 0.052, 0.125, 0.4895], ["Ti", 0.1161, 0.726, 0.3167], ["O", 0.4035, 0.1063, 0.3017], ["O", 0.8845, 0.1959, 0.7193], ["Al", 0.0828, 0.1616, 0.5654], ["O", 0.8423, 0.5312, 0.8903], ["Al", 0.9178, 0.3836, 0.4476], ["Al", 0.2356, 0.9158, 0.4301], ["O", 0.0068, 0.5148, 0.3974], ["Ti", 0.5295, 0.7233, 0.6735], ["O", 0.7691, 0.384, 0.4665], ["O", 0.5936, 0.4696, 0.4696], ["O", 0.4011, 0.7856, 0.5358], ["Al", 0.6091, 0.6699, 0.5328], ["O", 0.073, 0.1812, 0.8015], ["O", 0.8938, 0.1713, 0.8867], ["Ti", 0.0588, 0.2052, 0.7171], ["O", 0.9185, 0.3214, 0.5989], ["O", 0.204, 0.8941, 0.2786], ["Ti", 0.1795, 0.1389, 0.4366], ["O", 0.9999, 0.268, 0.2806], ["O", 0.7987, 0.8237, 0.5206], ["Ti", 0.6142, 0.5503, 0.2965], ["O", 0.9436, 0.0113, 0.7155], ["O", 0.8287, 0.4959, 0.5884], ["O", 0.6848, 0.218, 0.6431], ["Al", 0.0359, 0.3811, 0.5425], ["O", 0.7362, 0.4895, 0.7769], ["Al", 0.9091, 0.0702, 0.8375], ["O", 0.8984, 0.2663, 0.3851], ["O", 0.6601, 0.1576, 0.3236], ["Al", 0.781, 0.0086, 0.7174], ["Al", 0.3779, 0.1861, 0.5599], ["O", 0.5792, 0.7421, 0.4702], ["Al", 0.4432, 0.5495, 0.7935], ["O", 0.5958, 0.6733, 0.8215], ["Al", 0.1436, 0.6375, 0.4459], ["O", 0.5069, 0.1614, 0.7499], ["O", 0.6019, 0.3904, 0.2828], ["O", 0.8652, 0.7553, 0.7549], ["O", 0.2501, 0.561, 0.6243], ["O", 0.3847, 0.116, 0.6392], ["Al", 0.4574, 0.3232, 0.437], ["O", 0.033, 0.9809, 0.3001], ["O", 0.2406, 0.21, 0.7261], ["O", 0.3924, 0.613, 0.7364], ["O", 0.8779, 0.8411, 0.6312], ["O", 0.5688, 0.3113, 0.39], ["Al", 0.234, 0.5674, 0.7028], ["O", 0.4423, 0.8098, 0.656], ["O", 0.32, 0.1462, 0.8323], ["Ti", 0.7326, 0.5046, 0.4183], ["Al", 0.559, 0.4655, 0.6369], ["O", 0.1403, 0.9412, 0.6894], ["Al", 0.4043, 0.6661, 0.4856], ["O", 0.6743, 0.8194, 0.7185], ["O", 0.5197, 0.9809, 0.2399], ["O", 0.8748, 0.9037, 0.8523], ["O", 0.4489, 0.3986, 0.781], ["O", 0.8836, 0.4534, 0.7031], ["O", 0.9758, 0.7618, 0.5553], ["Ti", 0.6976, 0.4319, 0.5297], ["O", 0.9666, 0.7033, 0.672], ["Al", 0.0184, 0.129, 0.3136], ["O", 0.9583, 0.7334, 0.3263], ["Ti", 0.0333, 0.4216, 0.3346], ["O", 0.1931, 0.7884, 0.491], ["O", 0.5644, 0.2839, 0.5538], ["O", 0.0494, 0.5112, 0.5001], ["Ti", 0.7545, 0.8105, 0.7977], ["Al", 0.9388, 0.3632, 0.7466], ["O", 0.7598, 0.0284, 0.4247], ["H", 0.5396, 0.8652, 0.2419], ["H", 0.626, 0.7856, 0.2517], ["H", 0.0523, 0.3063, 0.2469], ["H", 0.5972, 0.0585, 0.2575], ["H", 0.8259, 0.6056, 0.89], ["H", 0.5288, 0.9698, 0.8494], ["H", 0.2171, 0.4418, 0.8443], ["H", 0.8917, 0.2466, 0.8685]]}, "structure_after_r2scan": {"lattice_angstrom": [[11.424, 0.0, 0.0], [-5.712, 9.894, 0.0], [0.0, 0.0, 23.861]], "sites_fractional": [["W", 0.1987, 0.6444, 0.0658], ["Se", 0.8658, 0.3132, 0.9962], ["Se", 0.8662, 0.3112, 0.1362], ["W", 0.3664, 0.9785, 0.0658], ["Se", 0.0322, 0.6445, 0.996], ["Se", 0.0334, 0.6457, 0.1364], ["W", 0.1997, 0.1449, 0.0661], ["Se", 0.8667, 0.8111, 0.9955], ["Se", 0.8665, 0.8119, 0.1358], ["W", 0.3653, 0.4771, 0.0654], ["Se", 0.0336, 0.1447, 0.9959], ["Se", 0.032, 0.1441, 0.1359], ["W", 0.5325, 0.8111, 0.0658], ["Se", 0.1984, 0.4776, 0.9955], ["Se", 0.1994, 0.4779, 0.1357], ["W", 0.5321, 0.3121, 0.0661], ["Se", 0.1996, 0.9783, 0.9958], ["Se", 0.2001, 0.9787, 0.1361], ["W", 0.7, 0.6449, 0.0657], ["Se", 0.3656, 0.3107, 0.9955], ["Se", 0.3657, 0.3119, 0.1362], ["W", 0.8662, 0.9778, 0.0654], ["Se", 0.5329, 0.6447, 0.9956], ["Se", 0.5325, 0.6428, 0.1349], ["W", 0.6995, 0.1452, 0.0658], ["Se", 0.3659, 0.8114, 0.9957], ["Se", 0.3645, 0.8103, 0.1353], ["W", 0.8662, 0.479, 0.0666], ["Se", 0.5329, 0.1456, 0.9958], ["Se", 0.533, 0.1465, 0.1354], ["W", 0.0332, 0.8117, 0.066], ["Se", 0.6987, 0.4773, 0.9966], ["Se", 0.699, 0.4789, 0.1364], ["W", 0.0323, 0.3111, 0.0657], ["Se", 0.699, 0.9781, 0.9956], ["Se", 0.7002, 0.9781, 0.1354], ["O", 0.5719, 0.8053, 0.3592], ["O", 0.2895, 0.4389, 0.8355], ["O", 0.5515, 0.3533, 0.687], ["O", 0.0908, 0.9381, 0.4686], ["Al", 0.7704, 0.4209, 0.8361], ["O", 0.2023, 0.8021, 0.6079], ["Al", 0.3218, 0.4611, 0.5908], ["O", 0.0461, 0.1567, 0.3876], ["Ti", 0.2624, 0.2564, 0.8035], ["O", 0.4442, 0.9887, 0.8547], ["O", 0.4565, 0.548, 0.6453], ["O", 0.6337, 0.0643, 0.539], ["O", 0.8952, 0.089, 0.5711], ["Al", 0.4629, 0.1311, 0.8245], ["Al", 0.5272, 0.1911, 0.6779], ["Al", 0.7584, 0.1097, 0.3536], ["Al", 0.5593, 0.2442, 0.3227], ["O", 0.1728, 0.0742, 0.5765], ["Al", 0.8237, 0.595, 0.7214], ["O", 0.7612, 0.9959, 0.7916], ["Al", 0.8391, 0.6646, 0.6097], ["O", 0.2203, 0.0445, 0.3839], ["O", 0.2105, 0.2227, 0.2994], ["O", 0.5246, 0.7728, 0.2469], ["O", 0.921, 0.2655, 0.4902], ["O", 0.1024, 0.4046, 0.7262], ["Al", 0.9286, 0.1539, 0.441], ["O", 0.1579, 0.3485, 0.5573], ["O", 0.1839, 0.4486, 0.3466], ["O", 0.3346, 0.2101, 0.4853], ["O", 0.6757, 0.5906, 0.364], ["O", 0.8777, 0.3638, 0.8131], ["Ti", 0.8662, 0.8384, 0.3224], ["Al", 0.5638, 0.3536, 0.7651], ["Al", 0.3172, 0.7408, 0.6029], ["Al", 0.3725, 0.9419, 0.2821], ["O", 0.0451, 0.5605, 0.287], ["O", 0.318, 0.3276, 0.4012], ["O", 0.4168, 0.562, 0.5322], ["Al", 0.2895, 0.3808, 0.3354], ["O", 0.6107, 0.7714, 0.5935], ["O", 0.1564, 0.7697, 0.3893], ["O", 0.3536, 0.0215, 0.5428], ["O", 0.1808, 0.689, 0.7146], ["Ti", 0.7566, 0.1374, 0.5938], ["Al", 0.9497, 0.8686, 0.6982], ["O", 0.834, 0.0279, 0.3168], ["Ti", 0.2251, 0.1209, 0.6594], ["Al", 0.2169, 0.0625, 0.3077], ["O", 0.2817, 0.6331, 0.4351], ["O", 0.7323, 0.7274, 0.2709], ["O", 0.1058, 0.1953, 0.6434], ["O", 0.4082, 0.9803, 0.4384], ["Ti", 0.1432, 0.874, 0.5455], ["O", 0.3255, 0.7762, 0.3068], ["O", 0.7216, 0.0053, 0.6446], ["O", 0.6603, 0.5712, 0.5669], ["O", 0.8529, 0.6488, 0.4549], ["O", 0.7153, 0.5886, 0.6662], ["Ti", 0.787, 0.9048, 0.5877], ["Al", 0.9079, 0.8208, 0.4676], ["O", 0.4309, 0.5388, 0.3092], ["Al", 0.6789, 0.8533, 0.4148], ["O", 0.5937, 0.2975, 0.8373], ["Al", 0.1365, 0.785, 0.6764], ["O", 0.38, 0.3345, 0.598], ["Al", 0.4392, 0.7137, 0.3154], ["Ti", 0.4572, 0.9699, 0.508], ["Al", 0.8243, 0.3868, 0.6375], ["O", 0.8365, 0.8511, 0.4041], ["O", 0.0482, 0.1326, 0.4884], ["Ti", 0.1053, 0.7308, 0.3157], ["O", 0.3982, 0.1088, 0.3015], ["O", 0.8785, 0.1986, 0.7185], ["Al", 0.0784, 0.1661, 0.5647], ["O", 0.8487, 0.5418, 0.8867], ["Al", 0.9108, 0.3867, 0.4467], ["Al", 0.228, 0.9188, 0.4292], ["O", 0.9977, 0.5172, 0.3963], ["Ti", 0.5229, 0.7266, 0.6735], ["O", 0.7626, 0.3889, 0.4657], ["O", 0.5884, 0.4743, 0.469], ["O", 0.3941, 0.7897, 0.5353], ["Al", 0.6031, 0.673, 0.5317], ["O", 0.0664, 0.1826, 0.8001], ["O", 0.8978, 0.1763, 0.8886], ["Ti", 0.0533, 0.2087, 0.7174], ["O", 0.9116, 0.3246, 0.5985], ["O", 0.1971, 0.8979, 0.2784], ["Ti", 0.1735, 0.1434, 0.435], ["O", 0.9964, 0.2745, 0.2796], ["O", 0.7951, 0.8266, 0.5192], ["Ti", 0.6047, 0.5541, 0.295], ["O", 0.9369, 0.015, 0.7136], ["O", 0.8211, 0.4974, 0.5881], ["O", 0.6779, 0.2205, 0.6431], ["Al", 0.0289, 0.3848, 0.5418], ["O", 0.7286, 0.4911, 0.7761], ["Al", 0.9045, 0.0731, 0.8385], ["O", 0.8935, 0.2696, 0.3855], ["O", 0.6602, 0.1682, 0.3224], ["Al", 0.775, 0.0115, 0.7174], ["Al", 0.3718, 0.1886, 0.5595], ["O", 0.5737, 0.7471, 0.4695], ["Al", 0.436, 0.5526, 0.7939], ["O", 0.5895, 0.676, 0.821], ["Al", 0.1354, 0.6406, 0.4442], ["O", 0.5002, 0.1641, 0.7501], ["O", 0.5948, 0.3953, 0.2829], ["O", 0.8587, 0.7589, 0.7543], ["O", 0.2463, 0.5666, 0.6243], ["O", 0.3784, 0.1199, 0.6382], ["Al", 0.4517, 0.327, 0.4366], ["O", 0.0286, 0.9864, 0.2969], ["O", 0.235, 0.2134, 0.7257], ["O", 0.386, 0.6154, 0.7358], ["O", 0.8697, 0.8422, 0.6307], ["O", 0.5626, 0.3151, 0.3895], ["Al", 0.2272, 0.5698, 0.7028], ["O", 0.44, 0.8169, 0.6553], ["O", 0.3137, 0.1499, 0.8315], ["Ti", 0.7258, 0.5101, 0.4166], ["Al", 0.552, 0.4679, 0.6368], ["O", 0.1334, 0.9441, 0.6892], ["Al", 0.3982, 0.671, 0.4848], ["O", 0.6677, 0.8228, 0.7184], ["O", 0.5124, 0.9815, 0.2397], ["O", 0.8693, 0.9059, 0.8524], ["O", 0.4407, 0.4012, 0.7802], ["O", 0.8786, 0.4571, 0.7028], ["O", 0.9711, 0.762, 0.557], ["Ti", 0.6916, 0.4346, 0.5289], ["O", 0.9598, 0.7061, 0.6719], ["Al", 0.0158, 0.135, 0.3108], ["O", 0.9485, 0.7387, 0.3257], ["Ti", 0.0252, 0.4244, 0.3326], ["O", 0.184, 0.7914, 0.4901], ["O", 0.5586, 0.2847, 0.552], ["O", 0.0427, 0.5144, 0.4988], ["Ti", 0.7492, 0.8135, 0.7983], ["Al", 0.9313, 0.365, 0.7467], ["O", 0.7543, 0.032, 0.4231], ["H", 0.5311, 0.8661, 0.2393], ["H", 0.6158, 0.7852, 0.2471], ["H", 0.9539, 0.2624, 0.2433], ["H", 0.5914, 0.063, 0.2534], ["H", 0.8238, 0.6094, 0.8927], ["H", 0.5173, 0.9705, 0.8575], ["H", 0.2176, 0.4486, 0.8516], ["H", 0.8938, 0.2519, 0.872]]}, "definitions": "The barrier for holes is the channel's valence edge less the insulator's, and that for electrons is the insulator's conduction edge less the channel's. By our own rule, the glass's valence edge passes over one filled level for every 20 anions, which in oxides usually puts it 0.2 to 0.7 eV under the highest, and with nitrogen can put it further. Its conduction edge passes over up to as many empty levels that are spread over fewer than ten atoms.", "run_times": ["r²SCAN and HSE06 on the channel in our DFT code, 2 runs (3 to 12 atoms): 24 to 45 s each on 16 vCPUs (AMD EPYC, Intel Xeon).", "melt, quench and vibrations of the glass with PET-MAD, 6 runs (114 atoms): 2,612 to 3,048 s each on 4 vCPUs (AMD EPYC).", "r²SCAN relaxation of the glass in our DFT code, 6 runs (114 atoms): 104 to 600 s each on 16 vCPUs (AMD EPYC, Intel Xeon).", "levels of the glass in our DFT code, once with HSE06 and twice with dielectric-dependent PBE0, 6 runs (114 atoms): 201 to 953 s each on 16 vCPUs (AMD EPYC).", "melt and quench of the film with PET-MAD, 16 runs (150 atoms): 995 to 2,243 s each on 4 vCPUs (AMD EPYC, Intel Xeon).", "relaxation of the sheet on the film with PET-MAD and D3, 16 runs (186 atoms): 412 to 1,109 s each on 4 vCPUs (AMD EPYC).", "r²SCAN+rVV10 relaxation of the stack in our DFT code, 16 runs (186 atoms): 77 to 430 s each on 16 vCPUs (AMD EPYC, Intel Xeon)."]}